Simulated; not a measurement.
{"formula": "PbSe", "space_group": "P6_3mc", "property": "surface energy and band edges", "of": {"face": "(1 0 -1 0)", "termination": "half a plane of Pb, with Se at 1.22 Å beneath it as cut"}, "method": {"name": "r²SCAN+rVV10 on a slab", "program": "dft"}, "notes": ["The cut leaves half of one plane on each side, and a face that ends in a whole plane can have very different values.", "The cut breaks 18.6 Pb–Se (2.98 to 3.22 Å) bonds per nm², for the two new faces together.", "The slab is bare and stoichiometric. A learned potential (PET-OMat) chose its cut and starting positions, from which r²SCAN+rVV10 relaxed it.", "The values leave out spin–orbit coupling.", "The remaining notes are on the crystal's structure and ground state.", "Without spin–orbit coupling, the gap in r²SCAN+rVV10 of a compound of Pb, Bi or Po can be far wider than the real one, as it is in PbTe and Bi₂Te₃.", "With spin–orbit coupling a gap in r²SCAN+rVV10 is usually too narrow, so it needn't be nearer the real one than the gap without."], "caution": "Some of these results are doubtful; see the notes after them.", "structure": {"cell": {"a": 4.233, "c": 7.626}, "sites": [["Pb", "2a", 0, 0, 0], ["Se", "2b", "1/3", "2/3", 0.2242]], "relaxed_in": "r²SCAN+rVV10", "starting_structure": "a calculated one from the Alexandria database", "slab": {"atoms": 16, "thickness_A": 14.7, "surface_cell": {"a": 4.23, "b": 7.63, "gamma": 90.0}}}, "values": {"surface_energy_J_per_m2": null, "ionisation_energy_eV": null, "electron_affinity_eV": null}, "ground_state": {"method": "r²SCAN+rVV10", "program": "dft", "energy_above_hull_meV_per_atom": 56, "magnetic_order": "none"}, "notes_on_the_results": {"notes": ["More than 3.5 Å below the face, neighbouring atoms move 0.5 Å against each other as the slab relaxes, so it may no longer be a piece of this crystal. So its figures are unreliable, and none is given as a value.", "The remaining notes are on the crystal's structure and ground state.", "The crystal lies 56 meV per atom above another structure of this formula, a measured one (COD 9011360) in space group Fm-3m."], "on_the_method": {"known_error": "None applies, since it gives no value."}}, "run_times": {"this_property": ["The learned potential PET-OMat, first guess at the structure, which DFT may not use (4 atoms): 10 s on 4 vCPUs (AMD EPYC).", "The learned potential PET-OMat, screening and relaxations of candidate slabs, 5 runs (at most 128 atoms): from 30 s (1 face) to 2.6 min (13 faces) on 16 vCPUs, summing to 5.0 min.", "r²SCAN+rVV10 relaxation in a fixed cell, 3 runs (18 k-points, cell with vacuum): from 17 s (16 atoms, 5 steps) to 40 s (16 atoms, 6 steps) on 16 vCPUs, summing to 84 s.", "r²SCAN+rVV10 single point, 10 runs: from 16 s (4 atoms, 280 k-points) to 2.0 min (4 atoms, 1,950 k-points) on 4 vCPUs (AMD EPYC), summing to 6.1 min.", "r²SCAN+rVV10 single point, 17 runs: from 14 s (8 atoms, 204 k-points) to 3.0 min (56 atoms, 52 k-points, cell with vacuum) on 16 vCPUs (AMD EPYC), summing to 22 min.", "r²SCAN+rVV10 single point with band energies (24 atoms, 28 k-points, bands at 26 k-points, cell with vacuum): 47 s on 16 vCPUs (AMD EPYC).", "r²SCAN+rVV10 single point with band energies (4 atoms, 196 k-points, bands at 1 k-point): 7 s on 4 vCPUs (AMD EPYC).", "HSE06 single point with band energies (4 atoms, 196 k-points, bands at 5 k-points): 49 s on 16 vCPUs (Intel Xeon).", "HSE06 single point (16 atoms, 12 k-points, cell with vacuum): 47 s on 16 vCPUs (AMD EPYC).", "Together these used 8.5 vCPU-hours.", "These runs were for 9 cuts of its faces together."]}}